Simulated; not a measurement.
{"formula": "SiSe2", "space_group": "P2_1/c", "property": "point defect", "of": {"defect": "O on Se's site", "site": ["Se", "4e", 0.4929, 0.1918, 0.7288]}, "method": {"name": "r²SCAN+rVV10 supercell at one k-point, searched from several starting structures in PBEsol, corrected for its size, and set against HSE06's band edges", "program": "VASP 6.6.1, with our DFT code for the band edges and the permittivity, and pydefect 0.10.1 for the correction", "known_error": "This sort of defect wasn't checked systematically, but donors' levels deeper than 0.1 eV were 0.4 eV from measured ones on average, and anion vacancies' 0.6 eV; formation energies were 0.5 eV off for Schottky and Frenkel pairs, nearly all in halides, and a like calculation of neutral oxygen vacancies was 0.8 eV off."}, "notes": ["Charges from +2 to −2 were calculated, in a supercell of 72 atoms whose images lie 9.6 Å apart. There, at one mean-value k-point, away from Γ, VASP relaxed 18 defect structures with PBEsol, and then, with r²SCAN+rVV10, the best at each charge that the defect held. A relaxation stops, often at its first step in the second functional, once it is predicted to gain under 4 meV more in the first or 8 meV in the second, and that gain is counted. One that runs out of steps may have up to 50 meV left. The size correction (after Kumagai and Oba) uses a static permittivity of 5.0 to 7.2 by axis. Of three sites it is on the one that is lowest at a charge of 0, by 0.16 and 0.16 eV in PBEsol. Its other charges were started only there, and on another site its levels may differ. Of the four sites that Se has, only three were calculated.", "O₂ is taken as no richer than at 1000 K and 1 bar, and all else is at 0 K.", "An electron that might trap itself beside it wasn't sought. Only the nearest neighbours are listed, so longer bonds may be left out. HSE06 often makes so wide a gap too narrow, by a few tenths of an eV or, in the widest, by over 2 eV, so levels may lie further from one edge or both than is given, and one just inside the true gap may be missed. The edges' error also passes into the formation energies of charged states, and of those with a shallow or localised carrier.", "The remaining notes are on the crystal's structure and ground state.", "The gap in r²SCAN+rVV10 is typically 20 to 30% too narrow, by our tests."], "caution": "Some of these results are doubtful; see the notes after them.", "structure": {"cell": {"a": 6.302, "b": 16.984, "c": 6.173, "beta": 100.23}, "sites": [["Si", "4e", 0.1231, 0.0644, 0.1221], ["Si", "4e", 0.3649, 0.1951, 0.3578], ["Se", "4e", 0.0084, 0.0488, 0.7524], ["Se", "4e", -0.0024, 0.6809, 0.2584], ["Se", "4e", 0.4929, 0.1918, 0.7288], ["Se", "4e", 0.4856, 0.0778, 0.2434]], "relaxed_in": "r²SCAN+rVV10", "starting_structure": "a calculated one from the Materials Cloud three-dimensional crystals database, as copied in the data set Massive Atomic Diversity"}, "values": {"host_band_gap_eV": 3.24, "stable_charges": [0], "transition_levels": [], "formation_energy_with_fermi_level_at_valence_band_top_eV": {"0": 0.74, "-2": 7.94}, "formation_energy_with_fermi_level_in_mid_gap_eV": 0.74, "growth_for_these_energies": {"favours_the_defect": "most", "chemical_potentials_from_elements_at_0_K_eV": {"O": -3.83, "Se": 0.0}, "in_equilibrium_with": ["solid SiO₂ from the Materials Project"]}}, "ground_state": {"method": "r²SCAN+rVV10", "program": "our DFT code", "energy_above_hull_meV_per_atom": 0, "magnetic_order": "none"}, "notes_on_the_results": {"notes": ["Aligned by the mean electrostatic potential, HSE06's valence-band top lies 0.34 eV below r²SCAN+rVV10's, and its conduction-band bottom 0.26 eV above r²SCAN+rVV10's, whose gap is 2.64 eV with the supercell's settings. Unless it is said below, a deep level stays put while those edges move, so its depth changes by that edge's shift.", "The defect is neutral at every Fermi level, with no level in the gap. No negative state was found to be stable in the gap (though the crossing (0/−2) lies only 0.35 eV inside the conduction band).", "At a charge of 0, it has 2 Si at 1.66 Å, where Se had 2 Si at 2.29 Å, and lies 0.9 Å off the site.", "At a charge of −2 it or the atoms near it can rearrange, but the best such structure that was found misses being stable by 0.71 eV where it comes nearest: it has 2 Si at 1.72 to 1.75 Å, where Se had 2 Si at 2.29 Å, and lies 1.3 Å off the site, and one Si atom has moved 0.9 Å towards the defect's site.", "With the Fermi level at the valence-band top, the formation energy is 3.83 eV at a charge of +2. By these runs that charge is never stable, and in a larger cell the defect may not keep it."]}, "run_times": {"this_property": ["Our DFT code, r²SCAN single point, 2 runs (24 atoms): 21 s (16 k-points) and 58 s (64 k-points) on 4 vCPUs (Intel Xeon 6975P-C).", "Our DFT code, r²SCAN single point with band energies, 4 runs (24 atoms): from 17 s (30 k-points, bands at 4 k-points) to 80 s (16 k-points, bands at 30 k-points) on 4 vCPUs, summing to 3.1 min.", "Our DFT code, HSE06 single point with band energies (24 atoms, 16 k-points, bands at 2 k-points): 3.0 min on 32 vCPUs (AMD EPYC).", "Our DFT code, r²SCAN DFPT Γ-point phonons, permittivity and Born charges with their ground state (24 atoms, 30 k-points, further k-points of its own for the field's response): 8 s on one H100 GPU.", "pydefect, finite-size charge corrections, 16 runs: 2 to 3 s each on 4 vCPUs (AMD EPYC), summing to 39 s.", "Its runs, timed or not, include those on the perfect crystal, and any on an element, but not those behind its hull of competing phases."]}}